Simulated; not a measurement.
{"material": "amorphous SiO₂/largely crystalline HfO₂ with an oxide layer of 50% Al and 50% Sc", "family": "dipole layers between amorphous silica and largely crystalline hafnia", "design": {"dopant": "Sc", "codopant": "Al", "share": 50}, "added_cations_1e14_per_cm2": {"Al": 3.63, "Sc": 3.63}, "method": "Learned potentials made this structure. NEP89 quenched the two films, and PET-MAD relaxed them, and then, with every mass set to 25 u, melted the middle of the stack at 5000 K, held it at 3200 K for 4.5 ps, cooled it to 1400 K in 9 ps and then to 100 K, and relaxed it. r²SCAN at 500 eV (PAW, Γ point, dipole correction) then relaxed it for up to 12 steps, towards 0.12 eV/Å. Atoms tagged 0 stayed where the potentials put them, and those tagged 2 moved as one body. The undoped stacks' and crystalline oxides' values were calculated beforehand in the DFT code, with the same PAW files. A threshold shift is the vacuum step of a blank, which is the same stack with a layer of HfO₂, less this stack's.", "check_against_measurements": "This method missed its check: for six elements, differences between mean shifts were 0.32 V off, where 0.25 was allowed and predicting no change gives 0.44. That supports a large change's direction, and not its size. The other quantities are unchecked. Measured with Al alone, in other stacks: +40 mV for each 10¹⁴/cm² (Suarez-Segovia et al., IEEE Electron Device Letters), and +0.12 V for 0.56 nm of its oxide (Zheng et al., IEEE Transactions on Electron Devices, 2022). Measured with Sc alone, in other stacks: −0.05 V for a whole film of its oxide, with fixed charge taken out (Adachi et al., ECS Transactions 11(4), 157, 2007).", "limits": "There is no silicon channel, gate metal or fixed charge, and the layer was put at the interface by hand. The potentials have no explicit long-range electrostatics. PET-MAD's energies favour large dipoles more than r²SCAN's do, so it probably exaggerates differences between layers. The slab's free faces can set its gap. The melt's height is fixed by an assumed volume for each oxide, which the added thickness mostly repeats.", "note": "This is one small glass. Its step scatters from glass to glass by 0.6 to 1.2 V, depending on the layer, so only the mean of many is a prediction. A state's shares are as the DFT code divides it among the atoms, and another division would give other shares.", "zero_of_the_shifts": "The blank only adds HfO₂ to HfO₂, which should shift nothing, yet its vacuum step lies 0.26 ± 0.05 V from that of the stack with no layer, for an unknown cause. So the zero of these shifts is unsure by about that much, and those from the blank were mostly more negative than the measured ones. This layer's mean shift is negative from the blank and positive from the stack with no layer, so the calculation doesn't show which way it moves a threshold.", "threshold_shift_of_all_cells_V": {"mean": -0.108, "standard_error": 0.071, "cells": 127, "mean_from_the_stack_with_no_layer": 0.156}, "r2SCAN": {"vacuum_step_hafnia_less_silica_eV": -2.229, "slab_gap_eV": 3.896, "highest_filled_state_shares": {"O": 0.95, "Si": 0.02, "Hf": 0.0, "Al": 0.0, "Sc": 0.03}, "lowest_empty_state_shares": {"O": 0.44, "Si": 0.0, "Hf": 0.55, "Al": 0.0, "Sc": 0.01}, "threshold_shift_V": 0.606, "largest_force_left_eV_per_angstrom": 0.114, "dopants": {"Al": {"effective_coordination_number": 4.13, "oxygen_bond_angstrom": 1.774, "share_of_its_oxygens_on_Si": 0.41, "share_of_its_oxygens_on_Hf": 0.65}, "Sc": {"effective_coordination_number": 4.2, "oxygen_bond_angstrom": 2.047, "share_of_its_oxygens_on_Si": 0.4, "share_of_its_oxygens_on_Hf": 0.53}}, "Si_O_Si_bridges": 42, "oxygens_on_one_Si": 12, "O_O_bonds": 0}, "structure_from_the_learned_potentials": {"cell_angstrom": [10.5, 10.5, 28.0], "elements": "O Si O Si O O O Si Si Si Si O O O O O O O Si O O O O O O O O Si Si O O O Si Si Si Si O O O O O Si O Si Si O O Si O O O Si Si Si O O Si O O O O O O O O O O Si Si O O Si O O O O Hf O Hf O Hf O O O O O O O Hf O O O O Hf O Hf Hf Hf Hf Hf O O O O O O O O Hf Hf O O O O O O O O Hf Hf O O Hf O Hf O O Hf O Hf O Hf O O Hf O Hf O Hf Hf O Hf O O Al O Sc Al Sc Sc O O O Sc O O Al Al O O O O O O", "tags": "11100011011101111000110011011101001011001111000111100000000100000100000112211211111112122112122122112222121111211122211212222222211211212212112211111111111111111111", "positions_angstrom": [[7.433, 6.046, 12.767], [1.13, 1.335, 12.872], [6.706, 2.457, 9.94], [8.991, 2.382, 6.179], [5.299, 9.043, 7.078], [9.316, 6.219, 5.093], [1.187, 2.942, 12.95], [9.341, 1.288, 11.203], [4.609, 7.704, 7.661], [4.166, 5.325, 11.112], [6.134, 2.863, 11.429], [2.001, 9.711, 9.724], [9.418, 9.768, 7.44], [0.378, 0.784, 11.527], [7.49, 5.746, 10.131], [4.61, 6.799, 11.59], [4.13, 5.278, 9.476], [3.86, 3.095, 7.966], [1.38, 1.75, 6.538], [6.755, 5.609, 5.085], [2.798, 5.05, 11.859], [4.682, 7.892, 9.25], [10.026, 8.776, 5.092], [5.055, 3.831, 5.826], [6.642, 8.158, 11.076], [8.832, 0.931, 9.686], [8.08, 2.36, 7.533], [5.035, 8.157, 10.808], [0.777, 5.518, 9.97], [1.576, 6.946, 9.735], [10.437, 7.407, 7.291], [7.202, 3.095, 12.66], [5.292, 5.45, 5.759], [2.692, 6.386, 6.11], [2.543, 0.672, 9.199], [8.342, 5.941, 8.719], [9.053, 7.532, 11.546], [9.856, 5.507, 9.203], [0.071, 2.704, 6.451], [8.96, 0.892, 5.474], [1.748, 4.332, 9.43], [1.191, 8.456, 10.257], [0.229, 5.593, 11.601], [10.424, 7.114, 12.287], [9.948, 10.167, 5.942], [8.339, 5.241, 7.278], [8.464, 3.611, 5.26], [7.566, 1.521, 8.862], [8.327, 0.631, 12.282], [1.045, 8.214, 11.871], [5.266, 4.194, 11.426], [4.161, 2.634, 6.444], [5.199, 0.071, 7.593], [8.218, 5.172, 5.659], [0.951, 0.298, 5.94], [2.693, 2.35, 5.772], [10.4, 7.28, 5.66], [2.547, 5.174, 7.203], [3.906, 0.121, 8.571], [10.227, 8.766, 9.678], [8.208, 7.57, 8.559], [5.4, 6.366, 7.126], [3.919, 6.022, 5.076], [6.625, 0.3, 8.301], [1.715, 1.569, 8.101], [2.976, 1.515, 10.48], [4.995, 1.237, 6.467], [9.597, 8.398, 8.29], [3.162, 4.442, 8.531], [3.12, 7.67, 7.004], [1.366, 6.71, 5.258], [7.589, 6.895, 11.348], [5.218, 9.521, 19.368], [1.938, 9.568, 22.92], [1.939, 6.07, 22.924], [9.418, 2.91, 11.29], [4.514, 4.142, 18.816], [1.936, 2.568, 22.921], [3.907, 1.598, 14.605], [5.762, 7.874, 17.396], [4.264, 0.744, 18.796], [0.254, 4.297, 17.093], [0.334, 2.693, 19.274], [3.263, 4.419, 17.212], [2.528, 0.073, 18.135], [4.343, 4.32, 20.911], [9.604, 4.076, 14.48], [9.593, 4.326, 20.91], [3.089, 7.819, 22.496], [5.38, 6.103, 19.23], [8.418, 6.151, 18.44], [9.596, 7.818, 20.911], [0.146, 1.442, 17.039], [3.085, 0.818, 22.493], [6.864, 0.821, 21.107], [1.717, 2.781, 17.533], [0.503, 9.568, 21.391], [5.754, 6.07, 21.395], [9.899, 7.586, 18.694], [6.777, 6.176, 17.192], [9.59, 0.825, 20.908], [1.618, 4.32, 21.106], [9.629, 9.572, 22.859], [9.627, 2.573, 22.86], [0.376, 7.58, 16.937], [9.631, 6.07, 22.866], [3.087, 7.759, 18.327], [0.38, 6.039, 19.317], [2.096, 8.888, 17.196], [9.584, 4.317, 18.777], [6.868, 4.321, 21.105], [10.191, 6.903, 13.843], [5.718, 5.916, 15.238], [6.673, 8.364, 14.682], [4.339, 0.82, 20.91], [7.19, 6.07, 22.924], [4.38, 9.571, 22.868], [2.62, 1.941, 16.005], [4.51, 4.404, 15.607], [8.335, 0.82, 22.492], [10.499, 9.522, 19.076], [4.38, 6.068, 22.864], [8.339, 7.819, 22.495], [1.623, 7.819, 21.105], [3.086, 4.318, 22.495], [7.187, 2.572, 22.922], [6.87, 7.818, 21.106], [5.75, 2.571, 21.394], [7.189, 9.569, 22.921], [9.578, 0.917, 18.669], [3.106, 2.586, 18.953], [5.751, 9.569, 21.395], [5.612, 2.455, 19.172], [5.305, 0.471, 17.077], [0.5, 2.57, 21.391], [5.923, 4.37, 17.328], [8.337, 4.32, 22.494], [1.614, 0.819, 21.104], [10.471, 5.688, 15.409], [0.502, 6.071, 21.395], [1.739, 5.224, 14.701], [5.371, 9.281, 15.838], [4.345, 7.826, 20.913], [4.377, 2.57, 22.863], [7.106, 6.719, 14.39], [7.957, 0.321, 17.909], [6.898, 1.876, 17.098], [4.704, 7.83, 18.99], [7.03, 1.186, 13.579], [8.943, 4.213, 12.566], [8.227, 6.24, 15.745], [5.302, 1.601, 12.103], [7.959, 1.618, 15.337], [9.857, 2.118, 15.272], [8.382, 2.884, 18.224], [3.709, 3.541, 13.954], [3.897, 0.605, 11.635], [2.221, 4.279, 13.278], [5.341, 0.206, 14.364], [3.414, 9.007, 15.754], [5.425, 2.656, 15.533], [2.732, 0.799, 13.026], [0.299, 0.865, 14.169], [4.375, 9.481, 11.374]]}, "structure_after_r2SCAN": {"cell_angstrom": [10.5, 10.5, 28.0], "elements": "O Si O Si O O O Si Si Si Si O O O O O O O Si O O O O O O O O Si Si O O O Si Si Si Si O O O O O Si O Si Si O O Si O O O Si Si Si O O Si O O O O O O O O O O Si Si O O Si O O O O Hf O Hf O Hf O O O O O O O Hf O O O O Hf O Hf Hf Hf Hf Hf O O O O O O O O Hf Hf O O O O O O O O Hf Hf O O Hf O Hf O O Hf O Hf O Hf O O Hf O Hf O Hf Hf O Hf O O Al O Sc Al Sc Sc O O O Sc O O Al Al O O O O O O", "tags": "11100011011101111000110011011101001011001111000111100000000100000100000112211211111112122112122122112222121111211122211212222222211211212212112211111111111111111111", "positions_angstrom": [[7.6, 5.824, 12.732], [1.207, 1.123, 12.803], [6.742, 2.38, 9.979], [8.991, 2.382, 6.179], [5.299, 9.043, 7.078], [9.316, 6.219, 5.093], [1.288, 2.723, 12.961], [9.388, 1.192, 11.156], [4.609, 7.704, 7.661], [4.226, 5.218, 11.118], [6.195, 2.772, 11.475], [2.021, 9.688, 9.733], [9.418, 9.768, 7.44], [0.418, 0.651, 11.454], [7.511, 5.681, 10.114], [4.581, 6.717, 11.6], [4.169, 5.214, 9.488], [3.86, 3.095, 7.966], [1.38, 1.75, 6.538], [6.755, 5.609, 5.085], [2.888, 4.834, 11.856], [4.728, 7.824, 9.251], [10.026, 8.776, 5.092], [5.055, 3.831, 5.826], [6.676, 8.003, 11.138], [8.859, 0.868, 9.642], [8.08, 2.36, 7.533], [5.082, 8.046, 10.812], [0.789, 5.499, 9.933], [1.598, 6.925, 9.715], [10.437, 7.407, 7.291], [7.278, 2.967, 12.689], [5.292, 5.45, 5.759], [2.692, 6.386, 6.11], [2.532, 0.658, 9.185], [8.342, 5.941, 8.719], [9.108, 7.446, 11.575], [9.867, 5.518, 9.184], [0.071, 2.704, 6.451], [8.96, 0.892, 5.474], [1.754, 4.309, 9.412], [1.202, 8.425, 10.259], [0.298, 5.513, 11.563], [10.491, 7.005, 12.289], [9.948, 10.167, 5.942], [8.339, 5.241, 7.278], [8.464, 3.611, 5.26], [7.591, 1.494, 8.854], [8.382, 0.556, 12.25], [1.076, 8.148, 11.874], [5.383, 4.144, 11.452], [4.161, 2.634, 6.444], [5.199, 0.071, 7.593], [8.218, 5.172, 5.659], [0.951, 0.298, 5.94], [2.693, 2.35, 5.772], [10.4, 7.28, 5.66], [2.547, 5.174, 7.203], [3.906, 0.121, 8.571], [10.238, 8.739, 9.683], [8.208, 7.57, 8.559], [5.4, 6.366, 7.126], [3.919, 6.022, 5.076], [6.625, 0.3, 8.301], [1.715, 1.569, 8.101], [3.0, 1.503, 10.456], [4.995, 1.237, 6.467], [9.597, 8.398, 8.29], [3.162, 4.442, 8.531], [3.12, 7.67, 7.004], [1.366, 6.71, 5.258], [7.666, 6.769, 11.367], [5.568, 8.984, 19.267], [2.3, 9.027, 22.809], [2.302, 5.529, 22.813], [9.502, 2.807, 11.243], [4.85, 3.592, 18.696], [2.299, 2.026, 22.809], [4.092, 1.228, 14.405], [6.068, 7.401, 17.303], [4.587, 0.195, 18.697], [0.515, 3.765, 16.93], [0.713, 2.19, 19.165], [3.603, 3.901, 17.083], [2.906, -0.601, 18.093], [4.706, 3.779, 20.8], [9.719, 3.832, 14.44], [9.955, 3.784, 20.798], [3.451, 7.278, 22.385], [5.75, 5.573, 19.113], [8.727, 5.597, 18.389], [9.959, 7.277, 20.8], [0.48, 0.982, 16.932], [3.448, 0.277, 22.382], [7.226, 0.28, 20.996], [2.044, 2.314, 17.406], [0.865, 9.027, 21.28], [6.116, 5.528, 21.284], [10.18, 7.049, 18.622], [7.057, 5.698, 17.16], [9.952, 0.283, 20.797], [1.98, 3.779, 20.995], [9.992, 9.031, 22.748], [9.99, 2.031, 22.749], [0.658, 7.03, 16.862], [9.993, 5.529, 22.755], [3.424, 7.106, 18.248], [0.713, 5.52, 19.204], [2.432, 8.252, 17.132], [9.926, 3.794, 18.672], [7.23, 3.78, 20.994], [10.289, 6.69, 13.837], [6.054, 5.513, 15.197], [6.957, 8.049, 14.61], [4.702, 0.278, 20.799], [7.553, 5.528, 22.812], [4.743, 9.03, 22.757], [2.956, 1.375, 15.946], [4.882, 3.962, 15.49], [8.697, 0.279, 22.381], [10.842, 8.979, 18.968], [4.743, 5.526, 22.753], [8.702, 7.278, 22.383], [1.985, 7.278, 20.993], [3.448, 3.776, 22.383], [7.549, 2.031, 22.81], [7.233, 7.277, 20.995], [6.112, 2.03, 21.283], [7.551, 9.027, 22.81], [9.955, 0.384, 18.543], [3.45, 2.037, 18.81], [6.113, 9.028, 21.284], [5.962, 1.934, 19.078], [5.655, 0.021, 17.003], [0.863, 2.029, 21.28], [6.252, 3.83, 17.21], [8.7, 3.779, 22.383], [1.977, 0.278, 20.993], [10.657, 5.423, 15.362], [0.865, 5.53, 21.284], [1.88, 5.016, 14.623], [5.622, 8.879, 15.728], [4.708, 7.284, 20.802], [4.739, 2.028, 22.752], [7.402, 6.418, 14.393], [8.326, -0.189, 17.8], [7.241, 1.386, 17.081], [5.04, 7.302, 18.882], [7.141, 1.055, 13.638], [9.041, 4.067, 12.557], [8.497, 5.962, 15.758], [5.314, 1.517, 12.137], [8.239, 1.312, 15.324], [10.105, 1.904, 15.257], [8.718, 2.362, 18.189], [3.812, 3.249, 13.958], [3.963, 0.518, 11.504], [2.364, 4.032, 13.263], [5.501, -0.184, 14.275], [3.71, 8.385, 15.682], [5.741, 2.217, 15.229], [2.798, 0.56, 12.904], [0.417, 0.608, 14.099], [4.468, 9.407, 11.328]]}, "run_times": ["melt and quench of 2 cells with the learned potential PET-MAD, 64 runs (164 atoms): 2,060 to 5,225 s each on 4 vCPUs (AMD EPYC, Intel Xeon).", "r²SCAN relaxation, 128 runs (164 atoms): 98 to 963 s each on 16 vCPUs (AMD EPYC, Intel Xeon).", "HSE06 single point, 4 runs (164 atoms): 377 to 1,376 s each on 16 vCPUs (AMD EPYC, Intel Xeon)."]}